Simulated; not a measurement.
{"molecule": "W(CO)5(SMe2)", "what": "The cross section and rate for the ionisation of pentacarbonyl(dimethyl sulfide)tungsten by electrons, with its polarisability, in the gas", "formula": "C7H6O5SW", "ligands": {"CO": "carbonyl", "SMe2": "dimethyl sulfide"}, "about": "Each species is calculated as one molecule in vacuum, in its lowest form found. Molecules are chosen to fill series, and some have never been made.", "series": ["The ions of M(CO)5(SMe2), in the gas", "The ions of W(CO)5L (L neutral), in the gas"], "method": {"structure": "The lowest form found of the neutral, a singlet, from starts that the learned potential OrbMol-v2 proposed. It was relaxed in ωB97X-D3(BJ), in PySCF.", "cross_section": "The binary-encounter-Bethe (BEB) model of Kim and Rudd (Phys. Rev. A 50, 3954), a formula with no fitted constant, on the binding and kinetic energies of Hartree–Fock orbitals from PySCF 2.15.1. Those are in def2-TZVP. The level with the largest share (99%) of the orbital that ωB97X-D3(BJ)'s ion lacks is moved to ωB97M-V's vertical ionisation energy, as is any that lies above that, and the others keep Hartree–Fock's energies, which are often too deep. The rates depend strongly on those levels, so they're rougher than the peak. It's the total over all the ions that a collision gives, but leaves out excitation followed by autoionisation. Orbitals of like energies are listed together. Atoms beyond Ne have that basis uncontracted, and SBKJC core potentials, after Huo and Kim (Chem. Phys. Lett. 319, 576). Ionisation from those cores is left out.", "on_G₀W₀'s_levels": "The same sum, on ωB97X-D3(BJ)'s orbitals in that basis, with their binding energies from PySCF's G₀W₀ (density-fitted, by analytic continuation), and with no level moved. Each estimates a band of the photoelectron spectrum, without spin–orbit coupling, though beyond about 20 eV a real band often breaks up into satellites. Levels that DFT puts deeper than 40 eV only keep DFT's energies, and are marked so. A level's make-up is Löwdin's, in the free atoms' orbitals.", "dipole_and_polarisability": "ωB97M-V without its VV10 term, in PySCF, with all electrons in x2c-TZVPPall and diffuse functions. The polarisability is the electronic part alone, from the dipole in small static fields."}, "checks_against_measurements": ["On 1 measured peak cross section of a transition metal's compound, BEB on Hartree–Fock's levels is off by 0.30 Å² (2.0%), but that is too few to judge. BEB on G₀W₀'s levels is off by 9.7%.", "The rates, and the cross sections away from the peak, aren't checked.", "On 23 measured first photoelectron bands of transition metals' compounds (mostly closed shells), G₀W₀ is off by a mean of 0.25 eV (2.6%) and at most 0.7 eV, which passes the limit of 5% that was set beforehand. Their deeper levels aren't checked.", "On 16 measured polarisabilities (of hydrides, halides, three metallocenes and OsO4), ωB97M-V is off by a mean of 0.31 Å³ (3.6%), which passes the limit of 6% that was set beforehand, as do its trends. It had no case like this one, so this counts as unchecked."], "vertical_ionisation_energy_eV": {"ωB97M-V": 7.36, "PBE0-D3(BJ)": 7.66, "r²SCAN-D4": 7.73, "B2GP-PLYP-D3(BJ)": 7.74}, "Hartree–Fock_orbitals_[binding_eV,kinetic_eV,electrons]": [[7.9, 39.4, 2, "moved to the ionisation energy"], [8.0, 39.5, 2], [8.2, 39.2, 2], [11.3, 24.2, 2], [13.6, 27.5, 2], [14.7, 29.3, 2], [15.8, 50.9, 4], [16.3, 31.2, 2], [16.5, 49.4, 6], [16.8, 36.6, 2], [17.0, 54.0, 2], [17.2, 48.2, 10], [17.6, 47.4, 4], [17.7, 39.2, 4], [17.9, 35.9, 2], [19.1, 50.7, 2], [21.1, 67.6, 2], [21.7, 69.5, 6], [22.5, 54.6, 2], [23.4, 27.0, 2], [26.9, 34.0, 2], [30.4, 21.8, 2], [39.9, 76.9, 2], [40.8, 77.3, 8], [52.4, 48.7, 6], [92.3, 36.3, 2], [308.8, 436.1, 14], [561.7, 794.4, 10]], "BEB_cross_section_Å²": {"8 eV": 0.149, "10 eV": 1.35, "12 eV": 2.59, "15 eV": 4.44, "20 eV": 8.73, "30 eV": 17.1, "50 eV": 24.6, "70 eV": 26.8, "100 eV": 26.7, "200 eV": 22.0, "500 eV": 13.4, "1000 eV": 8.21}, "its_peak": {"eV": 82, "Å²": 27.0}, "BEB_rate_coefficient_for_Maxwellian_electrons_m³_per_s": {"kT = 2 eV": {"value": 1.4e-15, "with_the_methods'_highest_and_lowest_ionisation_energies": [1.3e-15, 1.4e-15]}, "kT = 3 eV": {"value": 7.7e-15, "with_the_methods'_highest_and_lowest_ionisation_energies": [7.2e-15, 7.7e-15]}, "kT = 5 eV": {"value": 3.8e-14, "with_the_methods'_highest_and_lowest_ionisation_energies": [3.7e-14, 3.8e-14]}, "kT = 10 eV": {"value": 1.8e-13, "with_the_methods'_highest_and_lowest_ionisation_energies": [1.8e-13, 1.8e-13]}}, "on_G₀W₀'s_levels": {"G₀W₀_levels_[binding_eV,kinetic_eV,electrons,make-up]": [[7.4, 42.4, 2, "59% W 5d, 21% O 2p"], [7.5, 42.6, 2, "62% W 5d, 22% O 2p"], [7.8, 42.9, 2, "59% W 5d, 26% O 2p"], [10.4, 25.3, 2, "73% S 3p"], [12.6, 30.0, 2, "44% S 3p, 24% C 2p"], [13.5, 51.7, 4, "37% C 2s, 29% C 2p"], [13.7, 30.6, 2, "54% C 2p, 22% H 1s"], [14.2, 50.1, 2, "29% O 2p, 24% C 2p"], [14.7, 53.7, 2, "66% O 2p, 30% C 2p"], [14.9, 39.3, 2, "47% C 2p, 29% O 2p"], [14.9, 44.2, 2, "41% O 2p, 41% C 2p"], [15.3, 39.1, 2, "43% C 2p, 30% O 2p"], [15.3, 50.7, 14, "54% O 2p, 31% C 2p"], [15.7, 42.8, 2, "44% O 2p, 39% C 2p"], [15.7, 48.2, 2, "57% O 2p, 35% C 2p"], [16.0, 36.7, 2, "43% C 2p, 23% O 2p"], [16.2, 30.9, 2, "48% C 2p, 20% H 1s"], [16.4, 48.2, 2, "39% O 2p, 26% C 2p"], [17.9, 67.3, 2, "48% O 2p, 21% C 2s"], [18.4, 69.4, 6, "53% O 2p"], [18.9, 52.1, 2, "29% C 2s, 24% O 2p"], [20.6, 26.9, 2, "27% S 3s, 24% H 1s"], [23.7, 34.9, 2, "52% C 2s, 35% H 1s"], [26.0, 21.4, 2, "38% S 3s, 31% C 2s"], [33.4, 78.1, 2, "58% O 2s"], [34.2, 78.5, 8, "57% O 2s"], [47.3, 49.1, 6, "96% W 5p", "DFT's"], [82.8, 37.0, 2, "93% W 5s", "DFT's"], [282.3, 435.4, 14, "99% C 1s", "DFT's"], [524.9, 793.7, 10, "100% O 1s", "DFT's"]], "BEB_cross_section_Å²": {"8 eV": 0.269, "10 eV": 1.57, "12 eV": 2.96, "15 eV": 5.22, "20 eV": 11.6, "30 eV": 21.3, "50 eV": 29.5, "70 eV": 31.7, "100 eV": 31.3, "200 eV": 25.5, "500 eV": 15.3, "1000 eV": 9.35}, "its_peak": {"eV": 78, "Å²": 31.8}, "BEB_rate_coefficient_for_Maxwellian_electrons_m³_per_s": {"kT = 2 eV": 1.7e-15, "kT = 3 eV": 9.4e-15, "kT = 5 eV": 4.8e-14, "kT = 10 eV": 2.2e-13}, "agreement": "Its first level, at 7.38 eV, is within 1% of ωB97M-V's vertical ionisation energy without its spin–orbit shift. Its peak is 18% above that on Hartree–Fock's levels, and its rate at kT = 3 eV is 23% above theirs."}, "in_ωB97M-V": {"dipole_moment_D": 5.53, "mean_polarisability_Å³": 26.2}, "atoms_in_ωB97X-D3(BJ)_Å": "W 0.000 0.000 0.000; C 0.122 -1.420 -1.480; O 0.217 -2.214 -2.299; C -0.042 1.420 1.485; O -0.043 2.207 2.317; C 1.996 -0.036 0.143; O 3.143 -0.059 0.229; C -0.160 -1.479 1.408; O -0.259 -2.306 2.196; C 0.116 1.491 -1.423; O 0.196 2.316 -2.211; C -3.095 -1.596 -0.546; S -2.519 0.070 -0.201; C -3.203 0.274 1.446; H -2.734 -1.868 -1.546; H -4.194 -1.617 -0.538; H -2.693 -2.305 0.191; H -4.299 0.208 1.403; H -2.913 1.271 1.800; H -2.800 -0.487 2.130", "run_times": ["ωB97X-D3(BJ) relaxations of a neutral species, with its vibrations, and its single points in four functionals and with spin–orbit coupling, and its ions at that structure, its Hartree–Fock orbitals and its dipole in small fields, in PySCF (20 atoms): 2,180 s on 16 vCPUs (AMD EPYC).", "ωB97X-D3(BJ) single points of a neutral and its cation, with the neutral's Hartree–Fock orbitals and G0W0 levels, in PySCF (20 atoms): 360 s on 16 vCPUs (AMD EPYC)."]}